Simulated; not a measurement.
{"formula": "Sr3Y2UP6", "space_group": "C2/m", "property": "relaxed structure and formation energy", "method": {"name": "r²SCAN+rVV10", "program": "dft", "known_error": "On compounds of Pa to Cm in our tests, with or without rVV10, it missed over 50 measured formation enthalpies by 0.07 to 0.08 eV per atom and 147 volumes by 2.2% on average. Its competing phases and elements may have used any of our builds. Put on one zero, their energies agreed within 0.13 meV per atom in nine of ten, but about one magnetic run in fifty ended in another state."}, "notes": ["A learned potential took the relaxation's first steps, and DFT finished it. No distortion of lower symmetry was looked for, except any that an order of spins or orbitals brings, so the crystal may be unstable against one.", "The values with spin–orbit coupling rest on a further run, with no atom moved. All the others leave it out. With Pa to Cm we haven't tested the coupling's effect on the formation energy against measurement, and it can differ much between functionals and between programs.", "The hull is built from a list of measured and predicted phases of these elements, in the same method. Most of those were relaxed by a learned potential and then loosely by DFT, which in a few left the potential's cell as it was.", "In our tests the cohesive energies of 22 transition metals missed by 0.4 eV per atom on average, and a compound carries its elements' errors in proportion.", "In our tests the cohesive energies of Th to Cm missed by up to 1 eV per atom.", "A label such as Sr1 counts that element's sites, in the structure's order.", "Our list of phases has no other structure of this formula, so none was compared.", "Uranium has no stable isotope, so this crystal is radioactive.", "With spin–orbit coupling a gap in r²SCAN+rVV10 is usually too narrow, so it needn't be nearer the real one than the gap without."], "caution": "Some of these results are doubtful; see the notes after them.", "values": {"formation_energy_eV_per_atom": -1.47, "energy_above_hull_meV_per_atom": 26, "cohesive_energy_eV_per_atom": 4.95, "band_gap_eV": 0.85, "gap_is_direct": false, "least_direct_gap_eV": 0.88, "density_g_per_cm3": 4.74, "volume_Å3_per_atom": 25.23, "magnetic_order": "none", "formation_energy_with_spin_orbit_eV_per_atom": -1.486, "band_gap_with_spin_orbit_eV": 0.75, "least_direct_gap_with_spin_orbit_eV": 0.77, "dimensions_of_bonding": 3, "is_polar": false, "nearest_neighbours_Å": {"U–P": 2.69, "Y–P": 2.85, "Sr–P": 3.03}, "neighbours": {"Sr1": "6 P (4 at 3.04 and 2 at 3.18 Å) [SrP₆ octahedron, angles 80 to 100°]", "Sr2": "6 P (2 at 3.03, 2 at 3.06 and 2 at 3.14 Å) [SrP₆ octahedron, angles 79 to 98°]", "Y": "6 P (2 at 2.85 and 4 at 2.86 Å) [YP₆ octahedron, angles 82 to 95°]", "U": "6 P (2 at 2.69 and 4 at 2.70 Å) [UP₆ octahedron]", "P1": "1 U at 2.69 Å, 2 Y at 2.85 Å and 3 Sr (2 at 3.06 and 1 at 3.18 Å)", "P2": "1 U at 2.70 Å, 2 Y at 2.86 Å and 3 Sr (1 at 3.03, 1 at 3.04 and 1 at 3.14 Å)"}, "lowest_mixture_of_other_formulas": [{"formula": "Sr2UP3", "space_group": "C2/m", "share_of_atoms": 0.5, "formation_energy_eV_per_atom": -1.316, "structure_is_from": "Alexandria"}, {"formula": "YP", "space_group": "Fm-3m", "share_of_atoms": 0.333, "formation_energy_eV_per_atom": -1.885, "structure_is_from": "the Materials Project"}, {"formula": "SrP", "space_group": "P-62m", "share_of_atoms": 0.167, "formation_energy_eV_per_atom": -1.258, "structure_is_from": "the Materials Project"}], "energy_above_that_mixture_meV_per_atom": 26}, "structure": {"cell": {"a": 7.105, "b": 12.302, "c": 7.322, "beta": 108.87}, "sites": [["Sr", "2a", 0, 0, 0], ["Sr", "4g", 0, 0.3297, 0], ["Y", "4h", 0, 0.1661, 0.5], ["U", "2d", 0, 0.5, 0.5], ["P", "4i", 0.257, 0, 0.7158], ["P", "8j", 0.2301, 0.3417, 0.7162]], "relaxed_in": "r²SCAN+rVV10", "before_relaxation": {"source": "a calculated one from the Alexandria database", "space_group": "C2/m", "cell": {"a": 7.136, "b": 12.36, "c": 7.348, "beta": 108.92}, "sites": [["Sr", "2a", 0, 0, 0], ["Sr", "4g", 0, 0.3298, 0], ["Y", "4h", 0, 0.1662, 0.5], ["U", "2d", 0, 0.5, 0.5], ["P", "4i", 0.2567, 0, 0.7148], ["P", "8j", 0.2298, 0.3417, 0.7154]]}}, "notes_on_the_results": {"notes": ["Through its 6 P, each Sr shares edges with 6 Sr, 4 Y and 2 U, and corners with 4 Y and 2 U. Through its 6 P, Y shares edges with 6 Sr, 3 Y and 3 U, and corners with 6 Sr. Through its 6 P, U shares edges with 6 Sr and 6 Y, and corners with 6 Sr.", "The formation energy is relative to fcc Sr (ferromagnetic in r²SCAN+rVV10, unlike the real metal; the moments lower that metal by about 8 meV per Sr atom), hcp Y (ferromagnetic in r²SCAN+rVV10, unlike the real metal; the moments lower that metal by about 40 meV per Y atom), α-U and black P (measured enthalpies usually start from red P or else from white P, which lies higher).", "No moments survive from a start with parallel spins.", "The band gap is indirect, from a point near k = (0.44, 0, −0.4) to a point near k = (0.64, 0.01, −0.33). At their nearest, the two edges' k-points lie 0.21 Å⁻¹ apart. The least direct gap lies at a point near k = (0.07, 1, 0.4). Here k is in the reciprocal axes of the conventional cell.", "At its size, the gap in r²SCAN+rVV10 is typically 20 to 40% too narrow, by our tests, and can be under half the real one."]}, "run_times": {"relaxation_and_ground_state": ["The learned potential PET-OMat, first guess at the structure, which DFT may not use (12 atoms): 11 s on 4 vCPUs (AMD EPYC).", "r²SCAN+rVV10 single point, 2 runs (12 atoms): 14 s (36 k-points) and 25 s (32 k-points, spin-polarised) on 4 vCPUs (Intel Xeon).", "r²SCAN+rVV10 single point, 2 runs (12 atoms): 10 s (135 k-points) and 23 s (192 k-points) on 16 vCPUs.", "r²SCAN+rVV10 relaxation (12 atoms, 4×4×4 k-mesh, 5 steps): 35 s on 16 vCPUs (AMD EPYC).", "r²SCAN+rVV10 single point with band energies, 3 runs (12 atoms, 84 k-points): from 12 s (bands at 78 k-points) to 38 s (bands at 152 k-points) on 16 vCPUs, summing to 82 s.", "r²SCAN+rVV10+SOC single point with band energies, 2 runs (12 atoms, 36 k-points): 13 s (bands at 13 k-points) and 14 s (with a search for the band edges over many further k-points) on 16 vCPUs.", "Together these used 51 vCPU-minutes."]}}